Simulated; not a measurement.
{"formula": "AcBeBrF4", "space_group": "C2/m", "property": "spin–orbit splittings at the band edges", "method": {"name": "r²SCAN with spin–orbit coupling", "program": "dft", "known_error": "In our tests on 11 semiconductors with no atom heavier than tellurium, r²SCAN's split-off energies were typically 5% under the measured ones (in Carrier and Wei, arXiv:cond-mat/0403409), while its gaps are usually too narrow, and its spin splittings have had only one test against measurement (Sakano et al., arXiv:1205.3005)."}, "notes": ["The bands, and so the gap, were made self-consistent with spin–orbit coupling, with no atom moved.", "The crystal has an inversion, which with time reversal keeps every level twofold, so no band's spins are split.", "Coordinates of k are in the reciprocal axes of the conventional cell.", "The remaining notes are on the crystal's structure and ground state.", "The gap of a halide in r²SCAN is typically 25 to 35% too narrow, by our tests."], "values": {"r²SCAN_gap_without_the_coupling_eV": 4.64, "r²SCAN_gap_with_the_coupling_eV": 4.62, "valence_top_at": "zone-boundary point k = (1, 0, 0)", "conduction_bottom_at": "Γ", "valence_spin_splitting_meV": 0, "valence_spin_splitting_coefficient_α_eV_Å": 0, "conduction_spin_splitting_meV": 0, "conduction_spin_splitting_coefficient_α_eV_Å": 0}, "structure": {"cell": {"a": 10.466, "b": 7.269, "c": 6.909, "beta": 102.79}, "sites": [["Be", "4i", 0.1293, 0, 0.2507], ["Ac", "4i", 0.2567, 0, 0.8348], ["Br", "4i", 0.4622, 0, 0.2435], ["F", "4i", 0.0184, 0, 0.7724], ["F", "4i", 0.1998, 0, 0.4701], ["F", "8j", 0.1749, 0.1684, 0.1333]], "relaxed_in": "r²SCAN", "starting_structure": "a calculated one from the Alexandria database"}, "ground_state": {"method": "r²SCAN", "program": "dft", "energy_above_hull_meV_per_atom": 63, "magnetic_order": "none"}, "notes_on_the_results": {"notes": ["Without the coupling, neither edge is a threefold level that lies clear of the other bands, so no split-off energy is given."]}, "run_times": {"this_property": ["r²SCAN+SOC single point with band energies (14 atoms, 48 k-points, with a search for the band edges over many further k-points): 6.2 min on 16 vCPUs (Intel Xeon)."]}}